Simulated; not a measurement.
{"formula": "C5H8ClN3", "space_group": "C2/m", "property": "spin–orbit splittings at the band edges", "method": {"name": "r²SCAN with spin–orbit coupling", "program": "dft", "known_error": "In our tests on 11 semiconductors with no atom heavier than tellurium, r²SCAN's split-off energies were typically 5% under the measured ones (in Carrier and Wei, arXiv:cond-mat/0403409), while its gaps are usually too narrow, and its spin splittings have had only one test against measurement (Sakano et al., arXiv:1205.3005)."}, "notes": ["The bands, and so the gap, were made self-consistent with spin–orbit coupling, with no atom moved.", "The crystal has an inversion, which with time reversal keeps every level twofold, so no band's spins are split.", "Coordinates of k are in the reciprocal axes of the conventional cell.", "The remaining notes are on the crystal's structure and ground state.", "In a crystal of molecules, the gap in r²SCAN+rVV10 was typically 35 to 45% narrower than by G₀W₀ in our tests."], "structure": {"cell": {"a": 10.729, "b": 9.035, "c": 6.634, "beta": 96.8}, "sites": [["C", "4i", 0.2082, 0, 0.349], ["C", "8j", 0.0171, 0.1326, 0.2577], ["C", "8j", 0.1458, 0.1339, 0.3191], ["H", "4i", 0.1398, 0, 0.8083], ["H", "4i", 0.3083, 0, 0.3968], ["H", "8j", 0.0032, 0.3498, 0.7986], ["H", "8j", 0.1374, 0.2501, 0.857], ["H", "8j", 0.1927, 0.2396, 0.3398], ["N", "4i", 0.0429, 0, 0.7687], ["N", "8j", 0.0523, 0.2566, 0.7736], ["Cl", "4i", 0.331, 0, 0.8763]], "relaxed_in": "r²SCAN+rVV10", "starting_structure": "a measured one from the Crystallography Open Database"}, "values": {"r²SCAN_gap_without_the_coupling_eV": 2.99, "r²SCAN_gap_with_the_coupling_eV": 2.99, "valence_top_at": "near k = (0, 0, 0.08)", "conduction_bottom_at": "near k = (0.98, 0.02, −0.51)", "valence_spin_splitting_meV": 0, "valence_spin_splitting_coefficient_α_eV_Å": 0, "conduction_spin_splitting_meV": 0, "conduction_spin_splitting_coefficient_α_eV_Å": 0}, "ground_state": {"method": "r²SCAN+rVV10", "program": "dft", "energy_above_hull_meV_per_atom": 117, "magnetic_order": "none"}, "notes_on_the_results": {"notes": ["Without the coupling, neither edge is a threefold level that lies clear of the other bands, so no split-off energy is given."]}, "run_times": {"this_property": ["r²SCAN single point (34 atoms, 30 k-points): 11 s on 4 vCPUs (AMD EPYC).", "r²SCAN single point (34 atoms, 120 k-points): 8 s on 16 vCPUs (AMD EPYC).", "r²SCAN single point with band energies, 3 runs (34 atoms, 30 k-points): from 8 s (bands at 15 k-points) to 11 s (bands at 75 k-points) on 16 vCPUs (AMD EPYC), summing to 28 s.", "r²SCAN+SOC single point with band energies (34 atoms, 30 k-points, with a search for the band edges over many further k-points): 13 s on 16 vCPUs (AMD EPYC).", "Together these used 14 vCPU-minutes."]}}